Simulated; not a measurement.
{"formula": "RbAgTcCl6", "space_group": "P-31c", "property": "relaxed structure and formation energy", "method": {"name": "r²SCAN+rVV10", "program": "dft"}, "notes": ["A learned potential took the relaxation's first steps, and DFT finished it. No distortion of lower symmetry was looked for, except any that an order of spins or orbitals brings, so the crystal may be unstable against one.", "The hull is built from a list of measured and predicted phases of these elements, in the same method. Most of those were relaxed by a learned potential and then loosely by DFT, which in a few left the potential's cell as it was.", "In our tests the cohesive energies of 22 transition metals missed by 0.4 eV per atom on average, and a compound carries its elements' errors in proportion.", "The density takes Tc's mass number as 98.", "The formation energy is relative to bcc Rb, fcc Ag, hcp Tc and Cl₂ molecules.", "Our list of phases has no other structure of this formula, so none was compared.", "Technetium has no stable isotope, so this crystal is radioactive.", "Its gap is called direct or indirect in the zone of the magnetic cell, which is twice as large as the crystal's primitive cell and folds its bands.", "Without a U, the gap in r²SCAN+rVV10 of a compound with moments on an open d shell can be several times too narrow.", "r²SCAN+rVV10 can choose the wrong magnetic order, or give one to a crystal that really has none."], "values": {"formation_energy_eV_per_atom": -1.26, "energy_above_hull_meV_per_atom": 69, "cohesive_energy_eV_per_atom": 3.32, "band_gap_eV": 1.5, "gap_is_direct": false, "least_direct_gap_eV": 1.52, "density_g_per_cm3": 3.13, "volume_Å3_per_atom": 29.72, "magnetic_order": "antiferromagnetic", "kind_of_order_is_decided_in_this_method": true, "net_moment_μB_per_formula_unit": 0.0, "dimensions_of_bonding": 3, "is_polar": false, "nearest_neighbours_Å": {"Tc–Cl": 2.36, "Ag–Cl": 2.73, "Rb–Cl": 3.22}, "neighbours": {"Rb": "6 Cl at 3.22 Å [RbCl₆ octahedron, angles 85 to 95°]", "Ag": "6 Cl at 2.73 Å [AgCl₆ octahedron, angles 73 to 97°]", "Tc": "6 Cl at 2.36 Å [TcCl₆ octahedron, angles 87 to 94°]", "Cl": "1 Tc at 2.36 Å, 1 Ag at 2.73 Å (Tc–Cl–Ag 100°) and 1 Rb at 3.22 Å"}, "shortest_distances_of_other_pairs_Å": {"Ag–Tc": 3.9}, "lowest_mixture_of_other_formulas": [{"formula": "Ag2TcCl6", "space_group": "R-3", "share_of_atoms": 0.5, "formation_energy_eV_per_atom": -0.906, "structure_is_by_analogy": true}, {"formula": "Rb2TcCl6", "space_group": "Fm-3m", "share_of_atoms": 0.5, "formation_energy_eV_per_atom": -1.752, "structure_is_from": "the Materials Project"}], "energy_above_that_mixture_meV_per_atom": 69}, "structure": {"cell": {"a": 6.756, "c": 13.534}, "sites": [["Rb", "2b", 0, 0, 0], ["Ag", "2c", "1/3", "2/3", 0.25], ["Tc", "2d", "2/3", "1/3", 0.25], ["Cl", "12i", 0.0408, 0.3904, 0.6485]], "relaxed_in": "r²SCAN+rVV10", "before_relaxation": {"source": "a calculated one from the Alexandria database", "space_group": "P-31c", "cell": {"a": 6.924, "c": 13.859}, "sites": [["Rb", "2b", 0, 0, 0], ["Ag", "2c", "1/3", "2/3", 0.25], ["Tc", "2d", "2/3", "1/3", 0.25], ["Cl", "12i", 0.0444, 0.396, 0.6508]]}}, "notes_on_the_results": {"notes": ["Through its 6 Cl, Ag shares edges with 3 Tc. Through its 6 Cl, Tc shares edges with 3 Ag. That count leaves out Rb."], "on_the_method": {"known_error": "On compounds with a large volume per atom in our tests, it missed measured formation enthalpies by 0.06 eV per atom and volumes by 1.7% on average. Its competing phases and elements may have used any of our builds. Put on one zero, their energies agreed within 0.13 meV per atom in nine of ten, but about one magnetic run in fifty ended in another state."}}, "run_times": {"relaxation_and_ground_state": ["The learned potential PET-MAD, first guess at the structure, which DFT may not use (18 atoms): 18 s on 4 vCPUs (AMD EPYC).", "r²SCAN+rVV10 single point, 6 runs (18 atoms): from 8 s (12 k-points, light settings) to 34 s (32 k-points, spin-polarised) on 4 vCPUs, summing to 97 s.", "r²SCAN+rVV10 single point, 7 runs (spin-polarised): from 12 s (18 atoms, 75 k-points) to 41 s (36 atoms, 54 k-points) on 16 vCPUs (Intel Xeon), summing to 2.2 min.", "r²SCAN+rVV10 relaxation (18 atoms, 32 k-points, spin-polarised, 7 steps): 20 s on 16 vCPUs (Intel Xeon).", "r²SCAN+rVV10 single point with band energies, 2 runs (36 atoms, 54 k-points, spin-polarised): 2.0 min (bands at 39 k-points) and 2.8 min (bands at 63 k-points) on 16 vCPUs (Intel Xeon).", "Together these used 2.1 vCPU-hours."]}}